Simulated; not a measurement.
{"formula": "MgInGe", "space_group": "P-62m", "property": "electric field gradients and quadrupole couplings", "method": {"name": "r²SCAN", "program": "dft", "known_error": "In our tests on 74 crystals, 83 quadrupole couplings of various elements lay typically 10% from the measured ones, and within 25% four times in five, though small ones can be far off."}, "notes": ["The gradients are for atoms at rest. Vzz is the tensor's principal value of largest size. A coupling is the size of eQVzz/h, for the isotope's tabulated quadrupole moment Q (Stone, IAEA, INDC(NDS)-0833, 2021). A site's number counts its element's sites in the structure's order.", "Spin–orbit coupling is left out, which can move the gradients at and beside In. In our tests it moved some heavy elements' by next to nothing, and Bi's in Bi₂Se₃ by over half."], "caution": "Some of these results are doubtful; see the notes after them.", "values": {"sites": {"Mg": {"Vzz_1e21_V_per_m2": 0.54, "asymmetry": 0.41, "isotope": "25Mg", "quadrupole_coupling_size_MHz": 2.59, "highest_NQR_line_MHz": 0.753}, "In": {"Vzz_1e21_V_per_m2": -2.64, "asymmetry": 0.89, "Vzz_axis": "along c", "isotope": "115In", "quadrupole_coupling_size_MHz": 49.2, "highest_NQR_line_MHz": 7.65}, "Ge1": {"Vzz_1e21_V_per_m2": -8.12, "asymmetry": 0.0, "isotope": "73Ge", "quadrupole_coupling_size_MHz": 38.5, "highest_NQR_line_MHz": 6.42}, "Ge2": {"Vzz_1e21_V_per_m2": 8.64, "asymmetry": 0.0, "isotope": "73Ge", "quadrupole_coupling_size_MHz": 41.0, "highest_NQR_line_MHz": 6.83}}}, "structure": {"cell": {"a": 7.277, "c": 4.248}, "sites": [["Mg", "3f", 0.2585, 0, 0], ["In", "3g", 0.5877, 0, 0.5], ["Ge", "1b", 0, 0, 0.5], ["Ge", "2c", "1/3", "2/3", 0]], "relaxed_in": "r²SCAN", "starting_structure": "a calculated one from the Alexandria database"}, "ground_state": {"method": "r²SCAN", "program": "dft", "energy_above_hull_meV_per_atom": 109, "magnetic_order": "none"}, "notes_on_the_results": {"notes": ["At In, a coarser mesh of k-points changes the gradient by 13%.", "By Löwdin's projections, In's p orbital along the axis of Vzz holds 0.66 electrons, and the two across it 0.62 each on average. These counts move charge from anions to cations, so they compare only between sites with like neighbours, and to about 0.03 electron. In our tests an imbalance of under 0.2 electron followed the gradient poorly.", "At Mg, Ge1 and Ge2, a coarser mesh of k-points may change the gradient by up to a quarter, or by 0.04 × 10²¹ V/m² where it is small.", "Where the asymmetry is near 1, Vzz's sign and axis say little."]}, "run_times": {"this_property": ["r²SCAN single point with electric field gradients (9 atoms, 2,299 k-points): 15 s on 16 vCPUs (AMD EPYC).", "r²SCAN single point with electric field gradients (9 atoms, 1,215 k-points): 49 s on 4 vCPUs (Intel Xeon).", "r²SCAN single point (9 atoms, 588 k-points): 36 s on 4 vCPUs (Intel Xeon).", "Together these used 9.7 vCPU-minutes."]}}